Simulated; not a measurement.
{"formula": "Ca2Ag3Zn2", "space_group": "C2/m", "property": "optical response and colour of a metal", "method": {"name": "r²SCAN", "program": "dft", "known_error": "In our tests on 21 metals, its reflectance near 633 nm missed the measured one by 4 percentage points in the median, but by 19 to 28 in copper, TiN and AuAl₂, and in an earlier test by 38 in VN."}, "notes": ["The spectrum is that of independent particles, without local fields or spin–orbit coupling. The free electrons' damping isn't calculated, but taken as 0.1 eV. The transitions between bands are smeared by 0.1 eV, and their lifetimes, which would smooth peaks and dips, are left out.", "A reflectance is a flat surface's at normal incidence, and the colour is that of its mirror reflection in daylight. They and ε are means over polarisations. The film is free-standing and has that mean ε, and the sunlight is AM1.5G. The sphere is far smaller than the wavelength, and a value for a range is a mean over photon energy.", "r²SCAN puts the filled d bands of Ag too high, so any transitions from them begin too low, in a true metal by some tenths of an eV.", "The lowest plasmon is taken as the first energy at which ε₁ rises through zero with an ε₂ under 2, or under 5 if that zero is sharp. The strongest peak of energy loss can lie far higher. Over 8 eV ε₁ often grazes zero, so the plasmon can be many eV wide, and another zero could have counted. Its energy hasn't been tested against measurement."], "values": {"unscreened_plasma_energy_of_free_electrons_eV": 5.03, "least_unscreened_plasma_energy_over_polarisations_eV": 3.94, "polarisation_of_plasmon_and_onset": "in the direction in which the crystal conducts best", "lowest_plasmon_eV": 9.12, "interband_onset_eV": null, "reflectance_percent": {"450 nm": 62, "550 nm": 68, "633 nm": 73, "650 nm": 74}, "permittivity_at_633_nm": {"ε1": -12, "ε2": 10}, "interband_ε2": {"0.5 eV": 88, "0.75 eV": 54, "1 eV": 38, "1.25 eV": 28, "1.5 eV": 16, "2 eV": 9.4, "3 eV": 5.3, "5 eV": 3.7}, "plasmonic_quality_−ε1/ε2_at_633_nm": 1.2, "colour_CIELAB": {"L*": 86, "a*": 2, "b*": 5, "C*": 6}, "sunlight_absorbed_by_an_opaque_piece_percent": 27, "daylight_through_a_10_nm_film_percent": 39, "width_of_hyperbolic_range_eV": 0.0, "absorption_of_a_small_sphere_in_water_um2_per_um3": {"400 to 700 nm": 29, "700 to 1350 nm": 3.8}, "mean_interband_ε2_from_800_to_2500_nm": 41}, "structure": {"cell": {"a": 10.424, "b": 4.215, "c": 7.259, "beta": 112.92}, "sites": [["Ca", "4i", 0.3639, 0, 0.2371], ["Ag", "2a", 0, 0, 0], ["Ag", "4i", 0.1304, 0, 0.4355], ["Zn", "4i", 0.356, 0, 0.7895]], "relaxed_in": "r²SCAN", "starting_structure": "a calculated one from the Alexandria database"}, "ground_state": {"method": "r²SCAN", "program": "dft", "energy_above_hull_meV_per_atom": 27, "magnetic_order": "none"}, "notes_on_the_results": {"notes": ["The free electrons' plasma energy is 5.03 eV (5.5 along b, 5.5 nearly perpendicular to the ab plane and 3.9 at 8° from a). The plasmon is given for light polarised in the direction in which the crystal conducts best. That polarisation's ε₁ first rises through zero at 4.53 eV, but with an ε₂ of 2.2 that is too damped to count as a plasmon. With such a loss a zero counts only if its width is under a fifth of its energy, and this one's width is 1.02 eV. The lowest zero that is sharp, or has little loss, is the plasmon at 9.12 eV.", "Up to 8 eV, the mean ε₂ of the transitions between bands has a local peak of 4.5 at 5.5 eV. For light polarised in the direction in which the crystal conducts best, the ε₂ of the transitions between bands is already over 1 at 0.3 eV, the lowest energy that is looked at, so no onset is given. A clear window, in which it stays under 1 just above the plasmon, is looked for only where the plasmon lies under 5 eV.", "At 633 nm, by axis, ε is −16 + 11i along b, −13 + 7.2i at 38° from c and −8.6 + 12i at 15° from a. Depending on the polarisation, the reflectance runs from 64 to 78%, a contrast of 14 points.", "Between 0.5 and 5 eV, a small sphere of it in water absorbs with its most prominent peak at 3.99 eV, where its cross-section for each volume is 117 μm² per μm³ and ε is −2.4 + 2.4i for the polarisation that absorbs most. The sphere's plasmon needs ε₁ near −3.5 and a small ε₂.", "From 5.29 eV to 6.59 eV, ε₁ is negative for one polarisation and positive for another, and that is the widest of several such stretches. But to count as hyperbolic it has to be larger in size than ε₂ in both, and no such range is 0.05 eV wide. Within that stretch it comes nearest at 5.51 eV, where ε is −1.1 + 5.5i at 36° from c and 0.67 + 3.4i at 13° from a."]}, "run_times": {"this_property": ["r²SCAN single point with independent-particle optics (7 atoms, 450 k-points, 105 bands, k·p interpolation between the k-points): 2.3 min on 4 vCPUs (AMD EPYC)."]}}